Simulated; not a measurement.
{"formula": "Sr2MgCu3Sb4", "space_group": "P-4m2", "property": "plasma frequency and Fermi velocity", "method": {"name": "r²SCAN", "program": "The DFT code and BoltzTraP2 26.3.1", "known_error": "In our tests on 28 metals, its plasma frequencies missed the measured ones by 13% in the median and were mostly too high, most of all in the magnets Fe and FeSn, at 1.7 and 2.6 times the measured."}, "notes": ["BoltzTraP2 interpolated the bands from 10440 irreducible k-points. The sums over the Fermi surface are at 300 K, without spin–orbit coupling. The plasma frequency is Drude's, unscreened. All electrons are taken to have one mean free path λ, which isn't calculated. Correlations that make electrons heavier are left out."], "structure": {"cell": {"a": 4.626, "c": 11.117}, "sites": [["Sr", "2g", 0, 0.5, 0.2607], ["Mg", "1a", 0, 0, 0], ["Cu", "1b", 0.5, 0.5, 0], ["Cu", "2g", 0, 0.5, 0.6241], ["Sb", "1c", 0.5, 0.5, 0.5], ["Sb", "1d", 0, 0, 0.5], ["Sb", "2g", 0, 0.5, 0.8568]], "relaxed_in": "r²SCAN", "starting_structure": "a calculated one from the Alexandria database"}, "values": {"plasma_frequency_eV": 4.44, "rms_fermi_velocity_1e5_m_per_s": 13.8, "resistivity_times_mean_free_path_1e-16_ohm_m2": 34.6, "lowest_plasma_frequency_eV": 0.42, "highest_plasma_frequency_eV": 5.42, "resistivity_times_mean_free_path_along_best_axis_1e-16_ohm_m2": 23.2, "resistivity_times_mean_free_path_along_worst_axis_1e-16_ohm_m2": null}, "ground_state": {"method": "r²SCAN", "program": "dft", "energy_above_hull_meV_per_atom": 36, "magnetic_order": "none"}, "notes_on_the_results": {"notes": ["The plasma frequency is 5.42 eV in the ab plane and 0.42 along c, with a root mean square of 4.44. On their own k-mesh, these sums have 0.094 states per eV and atom at the Fermi level.", "The resistivity times λ is 23.2 × 10⁻¹⁶ Ω m² in the ab plane and 3500 along c, with a harmonic mean of 34.6. A product of over 999 isn't given as a value, since it is only rough, and the k-mesh's noise can make it far too low."]}, "run_times": {"this_property": ["r²SCAN single point with band energies (10 atoms, 196 k-points, bands at 40 k-points): 45 s on 4 vCPUs (Intel Xeon).", "r²SCAN single point with band energies, 21 runs (10 atoms, 196 k-points): from 13 s (bands at 93 k-points) to 2.6 min (bands at 1,305 k-points) on 16 vCPUs (Intel Xeon), summing to 27 min.", "BoltzTraP2, band interpolation and Boltzmann transport, 5 runs (10 atoms): from 6 s (5 bands, 228 irreducible k-points) to 17 s (5 bands, 1,440 irreducible k-points) on 4 vCPUs (Intel Xeon), summing to 50 s.", "BoltzTraP2, band interpolation and Boltzmann transport, 2 runs (10 atoms, 5 bands): 1.7 min (3,915 irreducible k-points) and 13 min (10,440 irreducible k-points) on 32 vCPUs (AMD EPYC).", "Together these used 15 vCPU-hours."]}}